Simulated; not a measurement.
{"formula": "Mg4RuIrGe2", "space_group": "P-6m2", "property": "Mössbauer parameters", "of": {"nucleus": "99Ru"}, "method": {"name": "r²SCAN", "program": "dft", "known_error": "In our tests its isomer shifts missed 11 measured ones by 0.06 mm/s on average, of a range of 1.9."}, "notes": ["The parameters are for atoms at rest. Velocities are for the γ ray of 89.4 keV. The coupling is eQVzz, for the excited level's tabulated quadrupole moment Q of +231 mb (Stone, IAEA, INDC(NDS)-0833, 2021).", "The isomer shift is against Ru metal, from the density at the nucleus by a straight line that is fitted to the measured shifts of 11 sites. Four of those are complex ions, which we calculated in salts of our own choice. We haven't compared this nucleus's calculated couplings with measured ones.", "Spin–orbit coupling is left out, which can move the gradients at and beside Ir. In our tests it moved some heavy elements' by next to nothing, and Bi's in Bi₂Se₃ by over half."], "values": {"sites": {"Ru": {"isomer_shift_mm_per_s": -0.3, "quadrupole_coupling_mm_per_s": -0.59, "Vzz_1e21_V_per_m2": -7.6, "asymmetry": 0, "Vzz_axis": "along c"}}}, "structure": {"cell": {"a": 4.255, "c": 8.87}, "sites": [["Mg", "2g", 0, 0, 0.3325], ["Mg", "2h", "1/3", "2/3", 0.1685], ["Ru", "1a", 0, 0, 0], ["Ir", "1d", "1/3", "2/3", 0.5], ["Ge", "1e", "2/3", "1/3", 0], ["Ge", "1f", "2/3", "1/3", 0.5]], "relaxed_in": "r²SCAN", "starting_structure": "a calculated one from the Open Quantum Materials Database"}, "ground_state": {"method": "r²SCAN", "program": "dft", "energy_above_hull_meV_per_atom": 27, "magnetic_order": "none"}, "notes_on_the_results": {"notes": ["By Löwdin's projections, Ru's d orbitals hold 7.92 electrons, and dxy + dx²−y² − (dxz + dyz)/2 − dz² is −0.28, with z along the axis of Vzz. These counts move charge from anions to cations, so they compare only between sites with like neighbours, and to about 0.03 electron. A positive imbalance makes Vzz more positive, but uneven p orbitals, which aren't counted, often outweigh it."]}, "run_times": {"this_property": ["r²SCAN single point with electric field gradients (8 atoms, 3,610 k-points): 18 s on 16 vCPUs (AMD EPYC).", "r²SCAN single point with electric field gradients (8 atoms, 1,575 k-points): 28 s on 4 vCPUs (AMD EPYC).", "r²SCAN single point (8 atoms, 864 k-points): 24 s on 4 vCPUs (AMD EPYC).", "Together these used 8.3 vCPU-minutes."]}}